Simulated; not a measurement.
{"formula": "HfPd2Au6", "space_group": "C2/m", "property": "orbital make-up of the electronic states", "method": {"name": "r²SCAN, with Löwdin's projections of the states", "program": "our DFT code", "known_error": "In our tests on 61 crystals, our DFT code and VASP agreed within 0.05 eV on a centre and 1 point on a share nine times in ten, but another choice of orbitals often changes a share by 10 to 60% of itself, and typically moves a centre by 0.1 eV, or by 0.3 for an early metal's d and 0.7 for a metal's p."}, "notes": ["Our DFT code projects the states on free atoms' orbitals, made orthogonal by Löwdin's method, and our own script averages over energy, so counts and shares are approximate.", "A shell's centre is the mean energy of the middle 80% of its filled states, over all its element's atoms, and its marks are the means around their 10% and 90% points. Its count includes its share of the bonds, so a formally empty shell has one too.", "Energies are from the Fermi level, and states are counted down to −12 eV, or −17 for Hf 5d. A shell may have gaps between its marks, so its centre is a mean and needn't be a level. Weight in a distant band can pull a mark far out, and the centre too.", "Densities of states are of both spins, and are converged to about 5%, except beside narrow peaks and in dips. Those at the Fermi level are averaged over about 0.1 eV, so beside a steep edge they take in its tail.", "These states are calculated without spin–orbit coupling, which would split Au 5d and Hf 5d."], "caution": "Some of these results are doubtful; see the notes after them.", "values": {"filled_shells": {"Hf 5d": {"electrons_per_atom": 2.9, "centre_eV": -3.72, "lower_mark_eV": -6.6, "upper_mark_eV": -0.5}, "Pd 4d": {"electrons_per_atom": 9.3, "centre_eV": -2.98, "lower_mark_eV": -5.4, "upper_mark_eV": -1.6}, "Au 5d": {"electrons_per_atom": 9.7, "centre_eV": -4.72, "lower_mark_eV": -6.6, "upper_mark_eV": -2.5}}, "states_at_the_fermi_level_per_eV_per_atom": 0.31, "mean_states_per_eV_per_atom_in_ranges_from_the_fermi_level": {"−1.5 to 0 eV": 0.36, "−0.3 to 0 eV": 0.29, "0 to 0.3 eV": 0.44, "0 to 1.5 eV": 0.4}, "shares_at_the_fermi_level_percent": {"Hf 5d": 23, "Au 5d": 17, "Pd 4d": 14, "the rest": 46}, "states_at_the_fermi_level_per_eV_per_atom_of_its_element": {"Hf 5d": 0.66, "Pd 4d": 0.19, "Au 5d": 0.082}}, "structure": {"cell": {"a": 12.484, "b": 3.978, "c": 6.557, "beta": 108.73}, "sites": [["Hf", "2a", 0, 0, 0], ["Pd", "4i", 0.4495, 0, 0.6793], ["Au", "4i", 0.1087, 0, 0.6696], ["Au", "4i", 0.2205, 0, 0.3366], ["Au", "4i", 0.3356, 0, 0.992]], "relaxed_in": "r²SCAN", "starting_structure": "a calculated one from the Alexandria database"}, "ground_state": {"method": "r²SCAN", "program": "our DFT code", "energy_above_hull_meV_per_atom": 10, "magnetic_order": "none"}, "notes_on_the_results": {"notes": ["Within 1.5 eV of the Fermi level the density of states, per eV and atom and averaged over about 0.1 eV, is highest (0.62) at the lower end of that range. Within 1.5 eV of the Fermi level it is lowest (0.27) at +0.75 eV.", "The rest of the states lies in shells that aren't named, such as most elements' outer s, or in no orbital, as between the atoms. At the Fermi level it is so large that the named shells are a poor description. Most metals' empty p shells aren't projected on, so their neighbours' counts and shares take in part of that weight."]}, "run_times": {"this_property": ["Our DFT code, r²SCAN single point with density of states (9 atoms, 600 k-points, 3,179-point k-mesh for the density of states): 65 s on 16 vCPUs (AMD EPYC)."]}}